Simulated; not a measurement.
{"step": "MoO2Cl2* → MoO2Cl* + Cl*", "covered_by": "C2H5*, 4 in the cell, or 3.6 a nm²", "face": "Mo(110)", "about": "Part of a network of reactions for the thermal atomic layer deposition of Mo on itself. The slab was cut from the crystal at rev-vdW-DF2's lattice (a = 3.149 Å), and is 6.7 Å thick, with its lowest 50% of atoms held. In rev-vdW-DF2's tests of this slab with Cl, CO and an adatom, a finer k-mesh than the energies' moved an energy of adsorption by up to 0.03 eV (1.5%), a wider cell (where the site was the same) by 0.02 eV (0.8%), and more held layers by 0.02 eV (0.9%), where the percentages are of those energies' mean size. ", "method": "Plane-wave PAW DFT in our DFT code. rev-vdW-DF2 made the structures and vibrations, from starts that learned potentials proposed, and r²SCAN+rVV10, optB88-vdW and RPBE are single points on those structures. optB88-vdW is close kin to rev-vdW-DF2, so their agreement shows little. RPBE has no dispersion, so it binds large fragments too weakly, to the slab and to each other. A star marks what is adsorbed. Energies are electronic, with no zero-point energy unless they say so. PET-MAD ran with D3 dispersion. The slab is Mo64, with its lowest 32 atoms held, in a cell of 1.12 nm² by 22.5 Å, with a dipole correction. Its k-mesh is 2×2 shifted for structures and 3×3 for energies, which are extrapolated from a Gaussian smearing of 0.2 eV. Each energy had a search for lower electronic states. rev-vdW-DF2's also tested for a magnet, and the other methods have spin only where it found one. In a bond or a structure the slab's atoms are marked (s) and the layer's (l), and z is from the slab's highest atom under the layer alone. Atoms count as bonded within 1.22 times the sum of their covalent radii plus 0.1 Å, and hollows of different stacking aren't told apart. Wavenumbers are with the slab held still, so by the reduced mass the stretch of a bond to one of its atoms is too low, by up to about half where that atom is much the lighter. The layer is held still too, so the stretch of a heavy atom's bond to one of its light atoms can be several times too low. The layer's copies are spectators, and whatever the equation names is added to them. Every structure has that same count, which stay whole on the slab but are arranged anew, and its energy is taken against the layer alone, as its own search arranged it, which needn't be the lowest way. What is added can squeeze the spectators into the rest of a small cell, which can cost more than on a wide face at this coverage. Only a metal atom that is added, bare or in a complex, may bond to spectators, and not if one of its ligands is their like. Any other bond to one counts as another species, and so as another step. Whether such a layer would form, or last at a process's temperature, isn't tested here. Each reactant and product is at its lowest found, in a cell of its own with the whole layer. But MoO2Cl2* was sought by landing the free molecule, so a lower form may lie behind a barrier. A path may pass through such a form, and the values still count from the given one.", "the_layer_alone_in_rev-vdW-DF2": {"copies_by_their_bonds": {"C to 1 Mo; C to 3 Mo; H to 1 Mo (×3)": 4}}, "search": "The learned potential PET-MAD began 18 scans and 40 guesses with the bonds half made, tried tops in 64 further arrangements of the spectators, and refined the lowest. DFT tried 4 of its lowest paths, and a lower one may exist. Moves between sites, of the spectators too, are taken to be faster than the step.", "known_errors": ["Against 15 barriers of small molecules on Ru, Rh, Ir and NiAl, derived from measurements (three are those of functionals that match molecular beams, one of them RPBE), the mean absolute error was 0.41 eV (46% of the mean size) in rev-vdW-DF2, 0.50 (55%) in r²SCAN+rVV10, 0.35 (39%) in optB88-vdW and 0.16 (18%) in RPBE. On average rev-vdW-DF2 put the 7 from the gas 0.56 eV (77%) too low, the 5 splittings on the surface 0.29 eV (31%) too low and the 3 recombinations 0.28 eV (22%) too high. In rev-vdW-DF2, 29 differences between them of over 0.2 eV (0.87 on average) were 58% off, and 86% had the right sign. So rev-vdW-DF2 missed our pass mark (0.2 eV and 25%, with differences under 50% off and 85% right in sign). RPBE met it. Trends between faces are barely tested. No measured case had a halogen, a precursor or a large ligand, or was on Mo or a silicide.", "In all 26 whole reactions that were checked against tabulated enthalpies (of metal halides, carbonyls and RuO₄), all four methods put the way from the gaseous precursor to the film too far uphill, by a mean 1.6 to 1.9 eV a molecule (47% to 57% of the mean size). Their spread doesn't show this error, and how it's shared among the steps is unknown.", "That check is of clean faces. Among spectators only two values were checked, water's binding among O on Ru and CO's barrier to burning among O on Rh (with 0.44 of a layer, against the measured 0.5), and the mean absolute error was 0.18 eV (20% of the mean size) in rev-vdW-DF2, 0.33 (37%) in r²SCAN+rVV10, 0.18 (21%) in optB88-vdW and 0.27 (30%) in RPBE. These are too few for a pass.", "A lower arrangement may exist. A fragment that is no step's reactant has seldom had such a start.", "Of 161 random states and tops on covered faces, a search twice as long from another seed found one lower by over 0.1 eV for 29 (18%), by 1.12 eV at most, and only a higher one for 25. It found one for 1 of the 2 that had none.", "In 14 random cases with no spin in the narrower cells, VASP's r²SCAN+rVV10 gave the saddles' heights over their two ends within 0.008 eV of this program's on average (1.0% of their mean size), and 0.04 eV at worst."], "outcome": "On the lowest proposed path DFT found no saddle, and its products relaxed straight back to the reactants. The path may rise further, so the barrier is a lower bound for it. The top is no stationary point: DFT relaxed it with its reacting coordinates held where PET-MAD's path was highest, and with springs on any other bond within the adsorbate that was about to part.", "top_above_the_reactants_eV": {"covered": {"rev-vdW-DF2": 0.28, "r²SCAN+rVV10": 0.28, "optB88-vdW": 0.28, "RPBE": 0.24, "range": "0.04 eV, 15% of their mean size (0.00 eV without RPBE)"}}, "top_above_the_free_molecule_eV": {"covered": {"rev-vdW-DF2": -4.33, "r²SCAN+rVV10": -4.89, "optB88-vdW": -4.46, "RPBE": -2.1, "range": "2.79 eV, 71% of their mean size (0.56 eV without RPBE)", "signs": "agree"}, "clean": {"rev-vdW-DF2": -4.68, "r²SCAN+rVV10": -5.19, "optB88-vdW": -4.69, "RPBE": -2.68}}, "entrance": "PET-MAD pressed the molecule through the layer onto the slab and lifted it off in several ways, and DFT relaxed only the highest point of the lowest one or two, with the height of its centre held and springs that keep its bonds from stretching far, which can raise it. A point whose layer then moved by over 0.8 Å is passed over, so the easiest way in may be lower. It lay 5.0 Å from the slab, and at -0.58 eV against the free molecule in rev-vdW-DF2. So no clear barrier over the gas was seen, but the potential may hide one further in.", "rates": {"about": "By transition-state theory, at kT/h over the highest in free energy of the top and the two sides, with no tunnelling, diffusion or count of equivalent paths. Where two fragments meet, a constant is per site, and is to be multiplied by both coverages. The adsorbate's atoms vibrate harmonically on a rigid slab, with imaginary modes and those under 50 cm⁻¹ raised to that, which understates the entropy of what is loosely bound. They leave out the layer's own vibrations and the entropy of its arrangements. The products apart have no energy here, so no rise to them is counted.", "°C": [200, 300, 400], "forward": {"rev-vdW-DF2_zero_point_change_to_the_top_eV": -0.02, "rev-vdW-DF2_prefactor_over_the_top_at_300_°C_per_s": "6.5e+12", "log10_rate_constant_per_s": {"rev-vdW-DF2": [9.9, 10.5, 10.8], "r²SCAN+rVV10": [9.9, 10.5, 10.8], "optB88-vdW": [10.0, 10.5, 10.9], "RPBE": [10.4, 10.8, 11.1], "range": [0.5, 0.3, 0.3], "range_without_RPBE": [0.1, 0.0, 0.1]}}, "from_the_gas": {"about": "Of an ideal gas that is trapped at every collision, and then either leaves or takes this step, on 15 sites a nm². It assumes a free way to where the path begins, which may be a ready hole in the layer, so the real chance may be orders of magnitude lower.", "collisions_per_site_and_s_at_10_Pa": [5700.0, 5200.0, 4800.0], "log10_chance_per_collision_if_the_way_in_is_free": {"rev-vdW-DF2": [0.0, 0.0, 0.0], "r²SCAN+rVV10": [0.0, 0.0, 0.0], "optB88-vdW": [0.0, 0.0, 0.0], "RPBE": [0.0, 0.0, 0.0], "range": [0.0, 0.0, 0.0], "range_without_RPBE": [0.0, 0.0, 0.0]}}}, "in_rev-vdW-DF2": {"apart": {"MoO2Cl2*": "Mo to 4 Mo; Cl to 1 Mo; O to 2 Mo; O to 3 Mo"}, "along_the_path": {"before": {"eV_against_the_top_on_the_structures_mesh": -0.15, "parting_Mo1–Cl2_Å": 2.7, "bonded": "Mo to 4 Mo; Cl to 2 Mo; O to 3 Mo; O to 2 Mo"}, "top": {"eV_against_the_top_on_the_structures_mesh": 0.0, "parting_Mo1–Cl2_Å": 3.37, "bonded": "Mo to 4 Mo; Cl to 2 Mo; O to 3 Mo; O to 2 Mo"}}, "at_the_top": {"bonds_to_the_slab_Å": {"Mo1–Mo(s)": [2.38, 2.65, 3.09, 3.36], "Cl2–Mo(s)": [2.52, 2.66], "O4–Mo(s)": [2.14, 2.15, 2.26], "O5–Mo(s)": [2.11, 2.16]}, "own_bonds_Å": {"Mo1–Cl3": 2.34, "Mo1–O4": 2.02, "Mo1–O5": 1.94}, "bader_charge_e": -2.25, "bader_charges_e": {"Mo1": 1.17, "Cl2": -0.63, "Cl3": -0.61, "O4": -1.14, "O5": -1.05}, "work_function_eV": {"the_layer_alone": 3.19, "with_it": 3.99}, "wavenumbers_cm-1": "19i 50 87 102 132 137 191 215 235 260 339 359 402 499 538", "to_the_nearest_spectators_Å": ["O4–H(l) 2.24", "Cl2–H(l) 2.57", "Cl3–H(l) 2.68"], "structure_Å": "Mo1 0.00 0.00 1.94; Cl2 -2.09 -2.63 2.06; Cl3 1.02 -0.93 3.82; O4 -1.82 0.67 1.35; O5 0.98 1.64 1.63; Mo(s) 0.53 -1.06 -0.12; Mo(s) -0.38 1.71 -0.05; Mo(s) 2.26 1.50 -0.04; Mo(s) -2.21 -0.96 0.00; Mo(s) -1.21 -3.56 -0.11; Mo(s) -3.13 1.63 -0.04; H(l) -2.74 2.51 2.21; H(l) -4.39 -1.48 1.98; H(l) 2.77 -1.82 1.99"}}, "doubts": ["Some of these results are doubtful; see the notes after them."], "notes_on_the_results": {"doubts": ["On PET-MAD 8 of 56 starts of MoO2Cl2* broke up, so it may split where it reaches the slab, as most of those starts put it in a ready hole in the layer. Its state is only the lowest that stayed whole.", "On PET-MAD 51 of 64 starts of MoO2Cl2* on the clean face broke up, so it may split as it lands. Its state is only the lowest that stayed whole."]}, "run_times": ["a search for a fragment's layers with the learned potential PET-MAD (141 atoms): 2,968 s on 16 vCPUs (AMD EPYC).", "anneals by molecular dynamics, and relaxations with a learned potential, and not DFT (92 atoms): 131 s on one shared H100.", "relaxations with a learned potential, and not DFT (92 atoms): 2 s on one shared H100.", "rev-vdW-DF2 relaxation of a slab in our DFT code, 4 runs (92 atoms): 65 to 97 s each on 16 vCPUs (AMD EPYC).", "rev-vdW-DF2 single point on a slab in our DFT code, with a search for lower electronic states, 4 runs (92 to 97 atoms): 44 to 1,581 s each on 16 vCPUs (AMD EPYC, Intel Xeon).", "a search for a fragment's poses with the learned potential PET-MAD (69 atoms): 303 s on 16 vCPUs (AMD EPYC).", "a search for a step's saddles with the learned potential PET-MAD, 3 runs (69 to 97 atoms): 402 to 3,678 s each on 16 vCPUs (AMD EPYC, Intel Xeon).", "a search for a fragment's poses among spectators with the learned potential PET-MAD (97 atoms): 1,285 s on 16 vCPUs (Intel Xeon).", "rev-vdW-DF2 search for a saddle and its ends in our DFT code, with the learned potential PET-MAD choosing the steps (97 atoms): 3,664 s on 16 vCPUs (AMD EPYC).", "r²SCAN+rVV10 single point on a slab in our DFT code, with a search for lower electronic states, 2 runs (92 to 97 atoms): 316 to 528 s each on 16 vCPUs (Intel Xeon).", "optB88-vdW single point on a slab in our DFT code, with a search for lower electronic states, 2 runs (92 to 97 atoms): 109 to 193 s each on 16 vCPUs (Intel Xeon).", "RPBE single point on a slab in our DFT code, with a search for lower electronic states, 2 runs (92 to 97 atoms): 50 to 69 s each on 16 vCPUs (AMD EPYC, Intel Xeon).", "rev-vdW-DF2 force constants of an adsorbate by finite differences in our DFT code (97 atoms): 689 s on 16 vCPUs (Intel Xeon)."]}